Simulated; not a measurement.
{"material": "amorphous Hf₇₁Ta₂₉ oxide", "nominal_atomic_percent": {"Hf": 22.58, "O": 68.2, "Ta": 9.22}, "how_its_cells_were_made": "The learned potential PET-MAD-S 1.6 cooled 6 melts of about 101 atoms (starting temperature 4300 to 4500 K) at 94 to 99 K/ps, with its pressure corrected to DFT's, to 45% of their starting temperature, and then to 300 K in a few ps. VASP, in r²SCAN+rVV10 without spin, then relaxed each glass's atoms and volume at 0 K. Springs kept the hot anions from pairing. So fast a quench leaves more disorder than a real glass has, and the composition may really crystallise or unmix.", "cell": "Number 4 of 6. One cell's values scatter about the glass's.", "atoms_in_the_cell": {"Hf": 23, "O": 71, "Ta": 10}, "structure": {"method": "A learned potential's quench, last relaxed in r²SCAN+rVV10 by our DFT code.", "cubic_cell_side_angstrom": 11.12, "positions_angstrom": {"Hf": [[9.32, 5.93, 6.01], [4.79, 7.3, 3.67], [10.5, 3.96, 8.68], [8.14, 9.31, 8.82], [9.44, 1.54, 7.22], [7.09, 8.77, 5.19], [5.2, 2.97, 9.4], [2.05, 9.25, 10.23], [7.35, 0.33, 0.18], [8.1, 8.33, 2.05], [8.0, 3.44, 5.1], [1.75, 3.22, 0.67], [10.92, 5.93, 0.92], [10.5, 11.02, 0.5], [8.19, 3.49, 10.8], [5.4, 5.44, 6.5], [6.41, 0.43, 6.95], [3.44, 10.15, 4.68], [1.94, 8.48, 2.2], [7.55, 5.31, 2.51], [3.44, 6.0, 0.45], [6.37, 6.05, 9.95], [4.53, 8.31, 7.51]], "O": [[1.58, 5.21, 0.09], [5.33, 9.23, 4.19], [4.65, 3.57, 7.18], [5.33, 2.76, 1.95], [0.71, 9.61, 0.81], [4.55, 4.77, 10.34], [9.92, 8.67, 8.15], [3.29, 6.64, 6.87], [8.71, 10.18, 1.43], [3.4, 9.68, 0.81], [9.71, 5.83, 8.03], [5.56, 7.39, 5.79], [6.62, 2.15, 10.73], [0.6, 7.09, 2.29], [5.23, 0.13, 0.32], [2.21, 0.91, 5.23], [0.14, 4.05, 1.8], [8.31, 11.09, 7.71], [6.53, 3.96, 3.84], [8.48, 7.66, 6.05], [7.35, 10.91, 5.01], [7.3, 5.03, 6.27], [3.19, 2.37, 10.1], [9.64, 3.62, 6.51], [1.49, 10.21, 3.55], [2.85, 1.36, 7.64], [1.42, 8.23, 8.62], [4.82, 0.94, 5.78], [7.21, 5.15, 0.46], [9.08, 2.57, 9.04], [3.56, 7.21, 2.07], [3.98, 9.18, 9.36], [6.86, 4.19, 9.2], [8.73, 2.0, 3.74], [6.3, 8.81, 1.36], [4.37, 5.47, 4.62], [8.96, 5.04, 4.19], [1.03, 5.47, 8.33], [9.11, 10.58, 10.17], [0.24, 6.31, 5.83], [3.74, 2.94, 4.3], [2.18, 7.59, 0.08], [0.29, 1.71, 0.94], [8.59, 9.28, 3.74], [6.86, 0.51, 2.24], [9.87, 4.64, 10.48], [2.11, 3.82, 6.24], [6.59, 9.98, 10.03], [0.32, 2.38, 3.72], [4.97, 7.29, 10.85], [3.17, 4.38, 1.83], [0.84, 3.14, 9.91], [4.25, 0.22, 3.31], [5.47, 5.68, 2.27], [9.03, 6.62, 1.72], [1.08, 0.03, 9.88], [8.71, 3.76, 1.79], [7.56, 2.03, 6.43], [7.03, 7.25, 3.49], [3.55, 9.64, 6.57], [2.96, 8.29, 4.09], [2.78, 1.68, 1.51], [0.23, 2.05, 7.84], [7.65, 7.55, 9.64], [8.98, 1.6, 0.69], [10.27, 0.35, 2.74], [5.58, 1.26, 8.46], [10.61, 7.31, 10.55], [6.4, 9.4, 7.24], [5.46, 6.49, 8.18], [10.39, 0.47, 5.64]], "Ta": [[5.07, 9.22, 11.08], [10.14, 2.52, 2.24], [0.56, 0.62, 4.33], [8.28, 0.11, 3.36], [3.54, 2.28, 6.09], [1.77, 5.59, 6.62], [1.69, 1.62, 9.05], [10.91, 7.27, 8.77], [4.49, 1.1, 1.78], [4.6, 4.12, 3.1]]}}, "density": {"method": "The volume that VASP's r²SCAN+rVV10 gave after the learned potential's quench.", "known_error": "It was 4% from the measured density (root mean square) in 45 oxide glasses and dense films.", "g_per_cm3": 8.52}, "thermal_conductivity": {"method": "Calculated by the harmonic theory of Allen and Feldman, in r²SCAN+rVV10 without spin, by our plane-wave PAW DFT code. That relaxed the cell's atoms again at its volume, to 0.003 eV/Å, and found its force constants by perturbation theory, at 500 eV and Γ. They were interpolated to 4×4×4 wavevectors, with the long-ranged forces of the Born charges. A mode's diffusivity sums its couplings to the others by the heat flux, and we gave that sum's delta function a Gaussian's standard deviation of 1.1 meV, which is four spacings of the lower half of the modes. The modes have Bose–Einstein statistics, and the structure is frozen at every temperature. Anharmonicity, the long free paths of sound waves, any electrons' heat and a film's interfaces are left out.", "known_error": "It usually reads low, and it failed its check on films. For about 55 bulk oxide glasses at room temperature, it gave a median 0.8 of the measured value, and 0.65 to 1.1 for eight in ten. About a quarter of those were measured as diffusivities, which we multiplied by our own heat capacities. For 19 oxide and nitride films the median was 0.8 too, but that range was 0.5 to 1.6, and it predicted the changes between one laboratory's films no better than assuming none. In–Zn and In–Ga–Zn oxides read 0.45 to 0.75, and no oxide of Hf or Zr could be checked. Other temperatures are nearly unchecked, and the cold values can be much lower still, as Si₃N₄'s was at 100 K.", "at_300_k_w_per_m_k": 0.752, "along_x_y_and_z_at_300_k_w_per_m_k": [0.75, 0.803, 0.702], "by_temperature_w_per_m_k": {"100 K": 0.38, "150 K": 0.515, "200 K": 0.619, "250 K": 0.695, "300 K": 0.752, "400 K": 0.824, "500 K": 0.865, "600 K": 0.891}}, "dielectric_response": {"method": "Perturbation theory in r²SCAN+rVV10 by our DFT code, on a shifted 2×2×2 mesh, with the ions' part from the harmonic modes at Γ. One soft mode can dominate that part in a cell.", "known_error": "These weren't themselves checked against measurements. In 356 oxide cells both constants were a median 2% above those of a method in VASP, whose static constant erred by about 25% against measured oxides. That one was 1.6 to 1.8 times too high for five of nine films with much La or Zr, and only 0.4 to 0.6 of the four highest measured constants, those of Nb₂O₅, SrTa₂O₆, LaLuO₃ and a bismuth borate.", "electronic_dielectric_constant": 4.21, "static_dielectric_constant": 18.1, "mean_born_charges_e": {"Hf": 5.11, "O": -2.45, "Ta": 5.67}}, "run_times": ["r²SCAN+rVV10 relaxation, perturbation theory with a field and Allen–Feldman sums in our DFT code (104 atoms): 935 s on 16 vCPUs (AMD EPYC)."]}